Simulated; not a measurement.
{"formula": "MnFe3Pd12", "space_group": "P4/mmm", "property": "magnetocrystalline anisotropy and orbital moments", "method": {"name": "r²SCAN with spin–orbit coupling, in the projected form, by second variation, summed by tetrahedra", "program": "dft", "known_error": "On 20 ferromagnetic metals in our tests, given their measured structures and orders, it had the measured easy direction for 16 and the anisotropy constant within a factor of two for 10, but another order can reverse its sign. r²SCAN has no unique form for spins that can tilt. On 60 random magnets with small cells, in the DFT code but with smearing, older PAW data and coarser k-meshes, the spin–orbit part in its multicollinear form, which we trust less, differed from the projected form's by a median of 21%, and had the other sign for 6. In the projected form, second variation came within 10% of self-consistent runs for 56 of the 58 of those that had both."}, "notes": ["The anisotropy is for 0 K, and includes the dipolar energy. We haven't tested the orbital moments against measurements.", "An element's sites are numbered as they come in the structure.", "The remaining notes are on the crystal's structure and ground state.", "r²SCAN puts the magnetic metals Cr, Fe and Co too low in energy beside many of their compounds, so one that has been made can seem unstable, most of all where that element is among its competing phases.", "r²SCAN can give a metal moments that are too large, or that the real one lacks, and can choose the wrong order."], "caution": "Some of these results are doubtful; see the notes after them.", "structure": {"cell": {"a": 3.869, "c": 15.484}, "sites": [["Mn", "1a", 0, 0, 0], ["Fe", "1b", 0, 0, 0.5], ["Fe", "2g", 0, 0, 0.2496], ["Pd", "1c", 0.5, 0.5, 0], ["Pd", "1d", 0.5, 0.5, 0.5], ["Pd", "2h", 0.5, 0.5, 0.2521], ["Pd", "4i", 0, 0.5, 0.1284], ["Pd", "4i", 0, 0.5, 0.376]], "relaxed_in": "r²SCAN", "starting_structure": "a calculated one from the Alexandria database"}, "values": {"anisotropy_constant_MJ_per_m3": 0.02, "anisotropy_energy_meV_per_magnetic_atom": 0.0074, "easy_axis": "c", "direction_is_clear_of_the_k_point_error": false, "spin_magnetisation_T": 0.92, "orbital_moments_μB": {"spins along c": {"Mn": 0.013, "Fe1": 0.066, "Fe2": 0.063, "Pd1": 0.019, "Pd2": 0.037, "Pd3": 0.036, "Pd4": 0.029, "Pd5": 0.034}, "spins along a": {"Mn": 0.013, "Fe1": 0.066, "Fe2": 0.061, "Pd1": 0.021, "Pd2": 0.034, "Pd3": 0.033, "Pd4": 0.029, "Pd5": 0.036}}}, "ground_state": {"method": "r²SCAN", "program": "dft", "energy_above_hull_meV_per_atom": 2, "magnetic_order": "ferromagnetic"}, "notes_on_the_results": {"notes": ["Spin–orbit coupling is added to the collinear state by second variation. In r²SCAN the spin moments within atomic spheres are Mn 4.15, Fe1 3.56, Fe2 3.56, Pd1 0.28, Pd2 0.35, Pd3 0.35, Pd4 0.32, Pd5 0.36 μB. The magnetic atoms are taken to be those of Mn, Fe1 and Fe2.", "The easy axis comes out as c. Spins at right angles to it, along a, cost 0.0074 meV per magnetic atom more, so K = 0.0205 MJ/m³, to within about 0.0224 from the k-points and how they are summed. K is too near its error, so which direction is easier isn't settled.", "In meV per magnetic atom, the energy along a less that along c is made of +0.0119 from spin–orbit coupling in second variation with smearing, −0.0043 from removing the smearing and −0.0002 from the dipolar fields between the atoms (without a sample's shape). Half the change in each element's spin–orbit energy is Mn +0.0030, Fe +0.0091, Pd +0.0018. That splits what two elements cause together equally between them, and would add up to the first part if second order were exact.", "Orbital moments are means over a site's atoms, projected on orthogonalised (Löwdin) atomic orbitals, in second variation, and positive where parallel to the atom's spin.", "The anisotropy field 2|K|/M would be 0.056 T and the hardness 0.17, but no field, magnetic hardness or energy product is given as a value, since K's sign isn't settled.", "The dipolar part is summed over the spin density of the run without spin–orbit coupling. It leaves out each atom's field on itself, taking an atom to be all the points that lie nearest to it.", "In its projected form, r²SCAN sees the spin density only along the direction that is being tested, so a tilt of the spins away from that direction has no exchange field.", "The finest k-mesh has 5,400 points. The directions' energies are summed on it by tetrahedra, which have no smearing but converge more slowly with the k-mesh. The density, the spin and orbital moments and the elements' shares have a Gaussian smearing of 0.1 eV. The PAW data and the cutoff, of 561 eV, are the defaults of the DFT code."]}, "run_times": {"this_property": ["r²SCAN single point (16 atoms, 200 k-points, spin-polarised): 26 s on 8 vCPUs (Intel Xeon).", "NumPy and SciPy, dipolar sum over the spin density: 6 s on 8 vCPUs (Intel Xeon).", "r²SCAN single point with force-theorem magnetic anisotropy, continued from the converged state, 2 runs (16 atoms, 200 k-points, spin-polarised): 4.5 min (1,600-point k-mesh for the non-self-consistent bands) and 10 min (5,400-point k-mesh for the non-self-consistent bands) on 8 vCPUs (Intel Xeon).", "Together these used 2.0 vCPU-hours."]}}